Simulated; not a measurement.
{"formula": "Cs2EuF6", "space_group": "P-3m1", "property": "refractive index and optical absorption", "method": {"name": "r²SCAN by independent particles, moved to HSE06's gap, without excitons, local fields, phonons or spin–orbit coupling", "program": "dft", "known_error": "We have no test on magnets, and in our tests on 54 other crystals with direct gaps over 1.2 eV, it missed the refractive index measured below the gap by 3% on average."}, "notes": ["Spin–orbit coupling, which is left out, splits a partly filled f shell, and may change the gap and this spectrum markedly.", "The onsets share the error of HSE06's gap. We have no test on trivalent europium, whose empty 4f level may set the gap, and in our tests on three chalcogenides of divalent europium, whose gaps start from 4f levels, HSE06 was 1 to 1.5 eV narrower than the measured gap.", "The remaining notes are on the crystal's structure and ground state.", "r²SCAN puts Eu's filled 4f levels too high, which narrows the gap of a compound of divalent Eu or closes it, and its volume can be 5% too small. It also binds trivalent Eu too weakly, by about 0.6 eV for each Eu atom beyond its usual error, in our test against measurement.", "Beside the open 4f shell of trivalent Ce, Eu or Yb, the gap in r²SCAN usually opens at the 4f levels, and was 4 to 8 times too narrow in our tests on five oxides.", "r²SCAN can choose the wrong magnetic order, or give one to a crystal that really has none."], "caution": "Some of these results are doubtful; see the notes after them.", "values": {"refractive_index_at_long_wavelengths": 1.67, "electronic_permittivity": 2.78, "refractive_index_at_589_nm": 1.8, "refractive_index_at_589_nm_by_polarisation": {"across c": 1.83, "along c": 1.73}, "birefringence_at_long_wavelengths": 0.061, "birefringence_at_589_nm": 0.113, "abbe_number": null, "onset_of_direct_absorption_at_1_per_μm_eV": 2.49, "onset_above_band_gap_eV": 0.45, "onset_of_direct_absorption_at_10_per_μm_eV": 2.65, "direct_absorption_at_589_nm_per_μm": 0.38, "efficiency_of_an_ideal_solar_cell_0.5_μm_thick_by_direct_absorption_percent": 13.4}, "structure": {"cell": {"a": 6.56, "c": 4.902}, "sites": [["Cs", "2d", "1/3", "2/3", 0.2938], ["Eu", "1a", 0, 0, 0], ["F", "6i", 0.1602, 0.8398, 0.7727]], "relaxed_in": "r²SCAN", "starting_structure": "a calculated one from the Alexandria database"}, "ground_state": {"method": "r²SCAN", "program": "dft", "energy_above_hull_meV_per_atom": 0, "magnetic_order": "ferromagnetic", "kind_of_order_is_decided_in_this_method": false}, "notes_on_the_results": {"notes": ["Every transition is moved up by 1.39 eV, which makes the least direct gap 2.05 eV, as in HSE06. That is also its band gap, to within 0.02 eV.", "The transition across r²SCAN's least direct gap, at M, is forbidden or nearly so: its Kane energy 2|p|²/m is under 0.01 eV. No transition at that point up to 3.0 eV higher has a mean Kane energy of 1 eV.", "Direct absorption that is under 1 per μm, but can still matter in a thick piece, begins at the least direct gap of 2.05 eV.", "Some polarisation reaches 1 per μm at 2.13 eV, but from 2.23 to 2.46 eV none does, and only at 2.62 eV do they all. By axis, it is first reached at 2.47 eV across c and 2.56 eV along c. In between, the strongest absorption falls back to 0.09 per μm, at 2.41 eV.", "Up to 9 eV, the mean ε₂, smoothed by 0.1 eV, has 6 peaks, of which the lowest in energy and the most prominent are 1.1 at 2.7 eV, 2.7 at 3.8 eV, 3.1 at 4.4 eV and 0.49 at 8.4 eV.", "Light of 589 nm lies above the direct gap, so the index there is the real part of a complex one, which we haven't tested and which can change fast with the wavelength. The mean index rises by 0.2860 from 656 to 486 nm, for an Abbe number of 2.8, which doesn't count, since the crystal absorbs at or near those wavelengths.", "Sunlight (AM1.5G) offers 13.9 mA/cm² above the band gap of 2.03 eV, of which a film 500 nm thick on a mirror, with no reflection at its front, absorbs 8.4. With only the radiative loss of a perfect absorber with that gap, a film's efficiency would be 13.4%. That is as uncertain as the absorption near the edge.", "The shift exceeds the gap that it corrects, so the strength of the absorption near the edge is uncertain. Where that absorption is strong, the index is uncertain too, even at long wavelengths. In a magnet one shift for all transitions is crude, and those within an ion's own shell, which colour many such crystals, are missing. Its magnetic order, with its orbitals, has less symmetry than the given structure, and so adds to any difference between polarisations. Domains, or warmth, would average that part out. r²SCAN misplaces the f levels of Eu, so the transitions from or to them are unreliable.", "The order of its spins splits polarisations that the given structure makes alike, so the spread of the onsets is unsure, and the birefringence may owe something to that order.", "A weaker band lies below the main absorption, and the onset at 1 per μm may be either's.", "The remaining notes are on the crystal's structure and ground state.", "Learned potentials relaxed some other structures of this formula and put them higher, and DFT didn't calculate them, so one may still be lower.", "Its Eu has a moment of about 6 μB, which marks it as trivalent, or nearly so. The real trivalent ion has no moment in its ground state, since its orbital moment, which is left out here, cancels its spin. r²SCAN also puts its one empty majority-spin 4f level at or just above the Fermi level, which closes any real gap or makes it far too narrow.", "The magnetic order is undecided, since the lowest states are too close to rank with confidence.", "A distortion to a lower symmetry strains the crystal by up to 1.1% and shifts atoms by up to 0.06 Å, which is averaged out in the structure that is given."]}, "run_times": {"this_property": ["HSE06 single point with band energies (9 atoms, 50 k-points, bands at 4 k-points, spin-polarised): 15 s on 16 vCPUs (AMD EPYC).", "r²SCAN single point with independent-particle optics (9 atoms, 192 k-points, 89 bands, k·p interpolation between the k-points, spin-polarised): 29 s on 16 vCPUs (Intel Xeon).", "r²SCAN single point with independent-particle optics (9 atoms, 192 k-points, 1 k-point for the optics, 26 empty bands, spin-polarised): 30 s on 16 vCPUs (Intel Xeon).", "Together these used 20 vCPU-minutes."]}}